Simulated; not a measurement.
{"formula": "CrO(AsO4)", "space_group": "P2_1/c", "property": "Bader charges", "method": {"name": "r²SCAN+U+rVV10 (U = 1 eV on Cr), with Bader's analysis of the density", "program": "our DFT code", "known_error": "In our tests on over 100 crystals, our DFT code's and VASP's mean charges of an element differed by 0.01 e in the median, and by about 0.3 e at most, in perchlorates, where our DFT code's match a calculation with all the electrons."}, "notes": ["Sites are numbered by element in the order of the structure's list, and are given only where an element's atoms differ by 0.05 e or more.", "A Bader charge is not an oxidation state: in a salt it's usually smaller, and in an alloy it also counts how the atoms share the space.", "Our own script averages the atoms' charges, and gives any maximum of the density on a bond between two like atoms of a non-metal or metalloid to those atoms.", "The remaining notes are on the crystal's structure and ground state.", "In our tests on oxides, the gap in r²SCAN with a U missed measured ones by 0.5 eV on average, and was about as often too wide as too narrow.", "r²SCAN+U+rVV10 can choose the wrong magnetic order, or give one to a crystal that really has none."], "caution": "The crystal's structure or ground state is in some doubt; see the notes after the results.", "values": {"mean_charges_e": {"Cr": 2.19, "As": 2.85, "O": -1.01}, "charges_of_unlike_sites_e": {"O1": -0.53, "O2": -1.17, "O3": -1.11, "O4": -1.11, "O5": -1.12}, "mean_basin_volumes_Å3": {"Cr": 6.5, "As": 7.5, "O": 12.8}}, "structure": {"cell": {"a": 6.236, "b": 7.985, "c": 8.81, "beta": 134.7}, "sites": [["Cr", "4e", 0.1161, 0.1703, 0.1595], ["As", "4e", 0.3853, 0.748, 0.8426], ["O", "4e", 0.0945, 0.1385, 0.6342], ["O", "4e", 0.1151, 0.6128, 0.6407], ["O", "4e", 0.242, 0.6261, 0.4066], ["O", "4e", 0.3212, 0.1355, 0.4426], ["O", "4e", 0.4847, 0.1333, 0.2363]], "relaxed_in": "r²SCAN+U+rVV10 (U = 1 eV on Cr)", "starting_structure": "a guess, made by putting other elements into another crystal's structure, and relaxing or resizing it with learned potentials"}, "ground_state": {"method": "r²SCAN+U+rVV10", "program": "our DFT code", "energy_above_hull_meV_per_atom": 55, "magnetic_order": "ferromagnetic"}, "notes_on_the_results": {"notes": ["The remaining notes are on the crystal's structure and ground state.", "The crystal's strongest bonds, judged by their lengths, formed layers before its relaxation, and now form a three-dimensional network."]}, "run_times": {"this_property": ["Our DFT code, r²SCAN+U+rVV10 single point with Bader charges (28 atoms, 120 k-points, spin-polarised): 80 s on 16 vCPUs (AMD EPYC)."]}}